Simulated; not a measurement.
{"material": "amorphous Zr₀.₉Hf₀.₁O₂ on SiGe", "family": "amorphous insulators on silicon, germanium and other cubic channels", "design": {"channel": "SiGe", "host": "Zr", "guest": "Hf", "share": 0.1, "nitrogen": 0}, "what": "one periodic stack of amorphous Zr₀.₉Hf₀.₁O₂ and SiGe(001), with two interfaces", "formula": "Hf4Zr35Ge44O94Si44", "method": "A stack is periodic, with two abrupt interfaces on SiGe(001), and has no native oxide, interlayer, hydrogen or fixed charge. The insulator has just enough extra anions to take the electrons of the faces' cut bonds. The channel is an unstrained, ordered cell of eight atoms, and not a random alloy. The insulator was melted and quenched between the faces by the learned potential PET-MAD, with every mass set to 25 u, under restraints that keep the channel whole, its back bonds free of anions, the anions apart and the film unpolarised. Then r²SCAN relaxed it for up to about eight steps at one k-point, with the channel's inner planes held, and lined up the two sides by the potentials at their atoms. The insulator's edges are medians over 6 cells of the glass alone, which PET-MAD quenched and r²SCAN relaxed. They are from PBE0 with 1/ε∞ of exact exchange, in one snapshot of PET-MAD's zero-point and 300 K vibrations. The channel's edges are HSE06's at r²SCAN's lattice, with the valence edge raised as spin–orbit coupling raises r²SCAN's. The code is our DFT code, but for the channel's lattice and spin–orbit shift and the glass's ε∞, which are VASP's.", "check_against_measurements": {"summary": "This method failed its check, against internal photoemission from one group on 12 channels and photoemission from seven groups on silicon. Between channels, a change in the insulator's conduction edge over the channel's valence edge was 0.68 eV off (root mean square), where 0.5 was allowed and predicting no change gives 0.70. A change of insulator was 0.69 eV off for electrons, against 0.64, and 0.87 for holes, against 0.92. Without silica, both were about twice as far off as predicting no change. Against internal photoemission, the conduction edges of insulators other than silica lay 0.5 eV too low on silicon, on average, and 0.5 eV too high on germanium. Barriers for holes were 0.7 eV too high on average, and Al₂O₃'s and HfO₂'s on silicon 0.9 to 2.3 eV too high. Nine of the alloy channels weren't compared, SiGe among them. The channel's gap, which the barrier for electrons subtracts, is unchecked, as are the density, the permittivity and the bonds.", "properties": {}}, "caveats": ["The potential feels no long-range field, and it sets where the ions near the interface end up, and so the interface's dipole. Melting eight pairs again in r²SCAN moved their mean barriers by up to 0.7 eV, and the standard errors leave that out.", "A stack has a gap if r²SCAN gives it over 0.3 eV at its one k-point. The others are averaged in, and the mean is unsound if they are the majority.", "By our own rule, a cell is partly crystallised if its cations' strongest Bragg peak is over half a perfect crystal's. Glassy ones have 0.15 to 0.4 of it, and some lie between.", "The hybrid's gaps of these glasses can miss those of real films by about 2 eV either way. Silica's is 9.9 eV against a measured 8.9 (Afanas'ev and Stesmans, 2000)."], "this_stack": {"electron_barrier_ev": 1.416, "hole_barrier_ev": 3.278, "r2scan_gap_at_one_k_point_ev": 0.658}, "mean_of_all_stacks": {"electron_barrier_ev": 1.624, "hole_barrier_ev": 3.071, "percent_with_a_gap": 100.0}, "partly_crystallised": false, "strongest_bragg_peak_of_the_cations": 0.426, "mean_atom_of_the_channel_faces": {"bonds_to_insulator_anions": 2.188, "bonds_to_insulator_cations": 0.0, "bonds_along_the_face": 0.0, "share_with_under_four_bonds": 0.062}, "largest_force_left_ev_angstrom": 0.203, "quench_ps": 13.8, "structure_from_learned_potential": {"lattice_angstrom": [[11.106, 0.0, 0.0], [0.0, 11.106, 0.0], [0.0, 0.0, 29.574]], "sites_fractional": [["Si", 0.048, 0.0271, 0.4955], ["Ge", 0.2346, 0.2476, 0.4742], ["Si", 0.0316, 0.5156, 0.485], ["Ge", 0.2307, 0.7378, 0.4733], ["Si", 0.526, 0.0372, 0.4895], ["Ge", 0.7558, 0.2204, 0.4577], ["Si", 0.5542, 0.511, 0.473], ["Ge", 0.7385, 0.7337, 0.4516], ["Si", 0.118, 0.3843, 0.4262], ["Ge", 0.3836, 0.119, 0.4289], ["Si", 0.1152, 0.8911, 0.4291], ["Ge", 0.3885, 0.6193, 0.4303], ["Si", 0.6294, 0.3712, 0.42], ["Ge", 0.9071, 0.1004, 0.4194], ["Si", 0.6107, 0.8895, 0.4244], ["Ge", 0.9025, 0.6164, 0.4213], ["Si", 0.0059, 0.2543, 0.3761], ["Ge", 0.2488, 0.0021, 0.3787], ["Si", 0.0084, 0.7604, 0.3763], ["Ge", 0.2512, 0.5022, 0.379], ["Si", 0.4987, 0.2474, 0.377], ["Ge", 0.7485, 0.999, 0.3756], ["Si", 0.5031, 0.7494, 0.3783], ["Ge", 0.7528, 0.5041, 0.3753], ["Si", 0.1223, 0.125, 0.3286], ["Ge", 0.3778, 0.375, 0.3286], ["Si", 0.1223, 0.625, 0.3286], ["Ge", 0.3778, 0.875, 0.3286], ["Si", 0.6223, 0.125, 0.3286], ["Ge", 0.8778, 0.375, 0.3286], ["Si", 0.6223, 0.625, 0.3286], ["Ge", 0.8778, 0.875, 0.3286], ["Si", 0.0027, 0.0, 0.2817], ["Ge", 0.2472, 0.25, 0.2817], ["Si", 0.0027, 0.5, 0.2817], ["Ge", 0.2472, 0.75, 0.2817], ["Si", 0.5027, 0.0, 0.2817], ["Ge", 0.7472, 0.25, 0.2817], ["Si", 0.5027, 0.5, 0.2817], ["Ge", 0.7472, 0.75, 0.2817], ["Si", 0.1223, 0.375, 0.2347], ["Ge", 0.3778, 0.125, 0.2347], ["Si", 0.1223, 0.875, 0.2347], ["Ge", 0.3778, 0.625, 0.2347], ["Si", 0.6223, 0.375, 0.2347], ["Ge", 0.8778, 0.125, 0.2347], ["Si", 0.6223, 0.875, 0.2347], ["Ge", 0.8778, 0.625, 0.2347], ["Si", 0.0027, 0.25, 0.1878], ["Ge", 0.2472, 0.0, 0.1878], ["Si", 0.0027, 0.75, 0.1878], ["Ge", 0.2472, 0.5, 0.1878], ["Si", 0.5027, 0.25, 0.1878], ["Ge", 0.7472, 0.0, 0.1878], ["Si", 0.5027, 0.75, 0.1878], ["Ge", 0.7472, 0.5, 0.1878], ["Si", 0.1223, 0.125, 0.1408], ["Ge", 0.3778, 0.375, 0.1408], ["Si", 0.1223, 0.625, 0.1408], ["Ge", 0.3778, 0.875, 0.1408], ["Si", 0.6223, 0.125, 0.1408], ["Ge", 0.8778, 0.375, 0.1408], ["Si", 0.6223, 0.625, 0.1408], ["Ge", 0.8778, 0.875, 0.1408], ["Si", 0.0085, 0.9973, 0.0939], ["Ge", 0.2477, 0.2469, 0.0927], ["Si", 0.0028, 0.5028, 0.095], ["Ge", 0.2484, 0.7462, 0.0932], ["Si", 0.4995, 0.0042, 0.0934], ["Ge", 0.7455, 0.2474, 0.0942], ["Si", 0.5023, 0.4997, 0.0925], ["Ge", 0.7454, 0.7486, 0.0933], ["Si", 0.1224, 0.3788, 0.0491], ["Ge", 0.3757, 0.1242, 0.0442], ["Si", 0.1231, 0.8691, 0.0461], ["Ge", 0.3823, 0.6279, 0.0447], ["Si", 0.6132, 0.3636, 0.0471], ["Ge", 0.8817, 0.1224, 0.0497], ["Si", 0.6136, 0.8728, 0.0483], ["Ge", 0.883, 0.628, 0.0478], ["Si", 0.981, 0.2723, 0.0073], ["Ge", 0.2667, 0.9733, 0.9976], ["Si", 0.0021, 0.7496, 0.9983], ["Ge", 0.2322, 0.5166, 0.9997], ["Si", 0.4958, 0.2443, 0.9953], ["Ge", 0.7657, 0.976, 0.0062], ["Si", 0.4845, 0.7698, 0.9972], ["Ge", 0.7607, 0.4814, 0.0082], ["O", 0.114, 0.6343, 0.4907], ["O", 0.7461, 0.0007, 0.9465], ["O", 0.7326, 0.0057, 0.6043], ["Zr", 0.8519, 0.0531, 0.8328], ["O", 0.0321, 0.23, 0.9584], ["O", 0.9818, 0.147, 0.6869], ["O", 0.5162, 0.4051, 0.7885], ["O", 0.3787, 0.4403, 0.5929], ["Zr", 0.6187, 0.0995, 0.9017], ["O", 0.5005, 0.6619, 0.566], ["O", 0.8331, 0.8853, 0.6916], ["O", 0.0966, 0.961, 0.7651], ["Zr", 0.4364, 0.5361, 0.6513], ["O", 0.8721, 0.8566, 0.9892], ["Zr", 0.161, 0.6322, 0.7034], ["O", 0.2927, 0.3184, 0.5258], ["O", 0.1933, 0.2522, 0.7147], ["O", 0.5131, 0.4837, 0.8814], ["O", 0.0822, 0.7273, 0.7588], ["O", 0.2786, 0.9599, 0.8314], ["O", 0.8931, 0.114, 0.7721], ["O", 0.7296, 0.6929, 0.6138], ["O", 0.7315, 0.1655, 0.6696], ["O", 0.1846, 0.2052, 0.8026], ["O", 0.7538, 0.3821, 0.7842], ["Zr", 0.9282, 0.5763, 0.8433], ["O", 0.5544, 0.9152, 0.8039], ["Zr", 0.0913, 0.1301, 0.9074], ["O", 0.0064, 0.7625, 0.9416], ["O", 0.0894, 0.4331, 0.532], ["O", 0.0211, 0.4637, 0.6193], ["Zr", 0.8084, 0.2575, 0.736], ["O", 0.2947, 0.4459, 0.8414], ["O", 0.601, 0.6151, 0.8065], ["O", 0.4648, 0.9537, 0.6124], ["O", 0.2534, 0.0344, 0.6656], ["O", 0.814, 0.2734, 0.5125], ["O", 0.4793, 0.2495, 0.869], ["Zr", 0.4151, 0.8178, 0.5683], ["Zr", 0.9239, 0.3755, 0.5548], ["O", 0.2646, 0.8258, 0.6159], ["Zr", 0.4066, 0.556, 0.8065], ["O", 0.1865, 0.0223, 0.9489], ["O", 0.4243, 0.1951, 0.61], ["Hf", 0.2315, 0.8462, 0.7734], ["O", 0.6989, 0.2803, 0.9093], ["O", 0.1046, 0.1629, 0.4951], ["O", 0.8419, 0.632, 0.7851], ["Zr", 0.8743, 0.0251, 0.6534], ["O", 0.2464, 0.491, 0.9385], ["Zr", 0.9044, 0.6187, 0.6308], ["O", 0.8007, 0.6295, 0.6961], ["O", 0.4693, 0.1487, 0.5187], ["Zr", 0.4591, 0.2959, 0.5549], ["O", 0.9717, 0.9855, 0.8851], ["Zr", 0.6825, 0.794, 0.8171], ["O", 0.9931, 0.3027, 0.7509], ["O", 0.9401, 0.217, 0.8762], ["Zr", 0.0426, 0.3323, 0.6759], ["Zr", 0.1325, 0.6424, 0.9135], ["O", 0.6513, 0.6206, 0.4895], ["O", 0.0108, 0.704, 0.6769], ["Zr", 0.3662, 0.8901, 0.6721], ["O", 0.6572, 0.3749, 0.7051], ["Zr", 0.5114, 0.2938, 0.734], ["O", 0.2719, 0.7649, 0.5313], ["Zr", 0.2018, 0.4456, 0.5881], ["O", 0.6387, 0.2261, 0.5873], ["Hf", 0.3633, 0.3744, 0.9008], ["O", 0.1777, 0.2963, 0.6244], ["O", 0.3881, 0.871, 0.9786], ["Zr", 0.6521, 0.5801, 0.5661], ["Zr", 0.7233, 0.3377, 0.6369], ["O", 0.4727, 0.731, 0.6482], ["Zr", 0.6353, 0.61, 0.9043], ["O", 0.4309, 0.1635, 0.7809], ["O", 0.9935, 0.7042, 0.5838], ["O", 0.5611, 0.6945, 0.9606], ["O", 0.2793, 0.7443, 0.9053], ["O", 0.5657, 0.9255, 0.6897], ["O", 0.2465, 0.2207, 0.8903], ["Zr", 0.0782, 0.1302, 0.7502], ["O", 0.3447, 0.7324, 0.8133], ["O", 0.7681, 0.4692, 0.8668], ["Zr", 0.1581, 0.3906, 0.7783], ["O", 0.5656, 0.1433, 0.9667], ["O", 0.094, 0.4702, 0.7154], ["Zr", 0.531, 0.0182, 0.7507], ["O", 0.8027, 0.4698, 0.5918], ["O", 0.0492, 0.6976, 0.8585], ["O", 0.1282, 0.9491, 0.5302], ["O", 0.6711, 0.0925, 0.4925], ["O", 0.6878, 0.7632, 0.7466], ["O", 0.2856, 0.5269, 0.7578], ["Zr", 0.7847, 0.1144, 0.5521], ["Hf", 0.8994, 0.7664, 0.7399], ["Zr", 0.644, 0.7503, 0.6786], ["O", 0.5928, 0.4703, 0.6193], ["O", 0.4183, 0.3371, 0.9652], ["O", 0.2486, 0.5656, 0.6439], ["O", 0.5518, 0.7572, 0.8736], ["Zr", 0.6931, 0.5462, 0.7507], ["O", 0.5553, 0.4405, 0.5226], ["Zr", 0.6418, 0.3432, 0.8425], ["O", 0.8469, 0.8786, 0.797], ["Zr", 0.572, 0.0866, 0.6326], ["O", 0.499, 0.9171, 0.5195], ["O", 0.9156, 0.0306, 0.5201], ["O", 0.406, 0.3766, 0.6869], ["Zr", 0.8585, 0.8655, 0.9148], ["O", 0.7874, 0.7138, 0.881], ["O", 0.7304, 0.9459, 0.8687], ["O", 0.7349, 0.518, 0.9515], ["O", 0.458, 0.0197, 0.8837], ["Zr", 0.1065, 0.8443, 0.5832], ["O", 0.8959, 0.5074, 0.5078], ["O", 0.871, 0.3614, 0.9884], ["Zr", 0.3918, 0.842, 0.869], ["O", 0.9844, 0.4998, 0.9068], ["O", 0.558, 0.5942, 0.7058], ["O", 0.287, 0.7595, 0.7132], ["Hf", 0.344, 0.1315, 0.838], ["O", 0.702, 0.1611, 0.8403], ["O", 0.1196, 0.6358, 0.9888], ["Zr", 0.8657, 0.3588, 0.9133], ["O", 0.361, 0.9506, 0.7414], ["O", 0.8792, 0.2284, 0.5964], ["O", 0.6482, 0.1663, 0.7521], ["O", 0.0427, 0.4622, 0.8169], ["O", 0.4743, 0.1414, 0.6913], ["O", 0.0027, 0.9559, 0.6171], ["Zr", 0.306, 0.199, 0.6623], ["O", 0.8654, 0.3695, 0.6796]]}, "structure_after_r2scan": {"lattice_angstrom": [[11.106, 0.0, 0.0], [0.0, 11.106, 0.0], [0.0, 0.0, 29.574]], "sites_fractional": [["Si", 0.0701, 0.9989, 0.4989], ["Ge", 0.2422, 0.2398, 0.4765], ["Si", 0.0322, 0.5099, 0.4793], ["Ge", 0.2355, 0.7224, 0.4647], ["Si", 0.5311, 0.0691, 0.4858], ["Ge", 0.7681, 0.2142, 0.455], ["Si", 0.5585, 0.5118, 0.4696], ["Ge", 0.7385, 0.7299, 0.4463], ["Si", 0.1197, 0.3698, 0.4269], ["Ge", 0.3894, 0.1256, 0.4271], ["Si", 0.121, 0.8853, 0.4299], ["Ge", 0.3919, 0.6094, 0.4249], ["Si", 0.6376, 0.3665, 0.4205], ["Ge", 0.9114, 0.0889, 0.4168], ["Si", 0.6102, 0.8814, 0.4219], ["Ge", 0.9103, 0.6197, 0.4209], ["Si", 0.0023, 0.2492, 0.3752], ["Ge", 0.2506, 0.0022, 0.3792], ["Si", 0.0103, 0.7624, 0.3753], ["Ge", 0.2476, 0.4934, 0.3778], ["Si", 0.5026, 0.2512, 0.3758], ["Ge", 0.7455, 0.9974, 0.3741], ["Si", 0.5021, 0.7458, 0.3758], ["Ge", 0.7553, 0.5058, 0.3755], ["Si", 0.1223, 0.125, 0.3286], ["Ge", 0.3778, 0.375, 0.3286], ["Si", 0.1223, 0.625, 0.3286], ["Ge", 0.3778, 0.875, 0.3286], ["Si", 0.6223, 0.125, 0.3286], ["Ge", 0.8778, 0.375, 0.3286], ["Si", 0.6223, 0.625, 0.3286], ["Ge", 0.8778, 0.875, 0.3286], ["Si", 0.0027, 0.0, 0.2817], ["Ge", 0.2472, 0.25, 0.2817], ["Si", 0.0027, 0.5, 0.2817], ["Ge", 0.2472, 0.75, 0.2817], ["Si", 0.5027, 0.0, 0.2817], ["Ge", 0.7472, 0.25, 0.2817], ["Si", 0.5027, 0.5, 0.2817], ["Ge", 0.7472, 0.75, 0.2817], ["Si", 0.1223, 0.375, 0.2347], ["Ge", 0.3778, 0.125, 0.2347], ["Si", 0.1223, 0.875, 0.2347], ["Ge", 0.3778, 0.625, 0.2347], ["Si", 0.6223, 0.375, 0.2347], ["Ge", 0.8778, 0.125, 0.2347], ["Si", 0.6223, 0.875, 0.2347], ["Ge", 0.8778, 0.625, 0.2347], ["Si", 0.0027, 0.25, 0.1878], ["Ge", 0.2472, 0.0, 0.1878], ["Si", 0.0027, 0.75, 0.1878], ["Ge", 0.2472, 0.5, 0.1878], ["Si", 0.5027, 0.25, 0.1878], ["Ge", 0.7472, 0.0, 0.1878], ["Si", 0.5027, 0.75, 0.1878], ["Ge", 0.7472, 0.5, 0.1878], ["Si", 0.1223, 0.125, 0.1408], ["Ge", 0.3778, 0.375, 0.1408], ["Si", 0.1223, 0.625, 0.1408], ["Ge", 0.3778, 0.875, 0.1408], ["Si", 0.6223, 0.125, 0.1408], ["Ge", 0.8778, 0.375, 0.1408], ["Si", 0.6223, 0.625, 0.1408], ["Ge", 0.8778, 0.875, 0.1408], ["Si", 0.0078, 0.9967, 0.0939], ["Ge", 0.2477, 0.2467, 0.0931], ["Si", 0.0021, 0.5028, 0.0947], ["Ge", 0.2484, 0.745, 0.0932], ["Si", 0.4991, 0.0034, 0.0935], ["Ge", 0.7462, 0.2467, 0.0943], ["Si", 0.5019, 0.4982, 0.0925], ["Ge", 0.7458, 0.7486, 0.0934], ["Si", 0.1214, 0.3762, 0.0483], ["Ge", 0.3732, 0.1223, 0.0438], ["Si", 0.1212, 0.8666, 0.0459], ["Ge", 0.3809, 0.6245, 0.0438], ["Si", 0.6119, 0.3611, 0.0466], ["Ge", 0.8804, 0.1198, 0.0488], ["Si", 0.6123, 0.871, 0.0479], ["Ge", 0.8816, 0.6276, 0.0465], ["Si", 0.979, 0.2701, 0.0069], ["Ge", 0.2645, 0.9694, 0.998], ["Si", 0.0033, 0.7468, 0.9971], ["Ge", 0.2294, 0.5144, 0.9993], ["Si", 0.4934, 0.2418, 0.9951], ["Ge", 0.764, 0.9734, 0.0062], ["Si", 0.4818, 0.7686, 0.9971], ["Ge", 0.7588, 0.4788, 0.0089], ["O", 0.1246, 0.621, 0.4889], ["O", 0.7423, 0.9987, 0.9464], ["O", 0.7368, 0.0033, 0.6017], ["Zr", 0.8481, 0.0587, 0.8348], ["O", 0.0236, 0.2312, 0.9562], ["O", 0.9792, 0.1451, 0.6869], ["O", 0.5157, 0.3953, 0.7879], ["O", 0.3826, 0.4569, 0.5875], ["Zr", 0.6138, 0.0953, 0.902], ["O", 0.5355, 0.7047, 0.5606], ["O", 0.8449, 0.8843, 0.6927], ["O", 0.0957, 0.9526, 0.7585], ["Zr", 0.4382, 0.5271, 0.6512], ["O", 0.8692, 0.8535, 0.9876], ["Zr", 0.1627, 0.6271, 0.6991], ["O", 0.2968, 0.3097, 0.5296], ["O", 0.1954, 0.2401, 0.712], ["O", 0.5116, 0.4788, 0.8797], ["O", 0.0779, 0.7218, 0.7524], ["O", 0.2787, 0.9561, 0.8268], ["O", 0.8966, 0.1139, 0.7741], ["O", 0.7338, 0.6831, 0.6181], ["O", 0.7347, 0.1617, 0.6674], ["O", 0.1864, 0.2016, 0.8006], ["O", 0.7565, 0.3772, 0.7828], ["Zr", 0.9261, 0.5696, 0.8444], ["O", 0.552, 0.9072, 0.8025], ["Zr", 0.0893, 0.1259, 0.9077], ["O", 0.0047, 0.76, 0.9404], ["O", 0.0919, 0.4209, 0.5286], ["O", 0.0278, 0.4563, 0.6157], ["Zr", 0.8115, 0.2536, 0.7343], ["O", 0.2919, 0.4417, 0.8405], ["O", 0.5996, 0.6096, 0.8028], ["O", 0.4702, 0.9473, 0.6114], ["O", 0.2589, 0.0202, 0.6601], ["O", 0.8253, 0.2646, 0.5104], ["O", 0.4763, 0.2451, 0.8679], ["Zr", 0.4124, 0.8341, 0.5588], ["Zr", 0.927, 0.3756, 0.5527], ["O", 0.2736, 0.8119, 0.6095], ["Zr", 0.4077, 0.5493, 0.8059], ["O", 0.1835, 0.0213, 0.9491], ["O", 0.4262, 0.1881, 0.6063], ["Hf", 0.2348, 0.8417, 0.7691], ["O", 0.6974, 0.274, 0.9088], ["O", 0.134, 0.1313, 0.4974], ["O", 0.8372, 0.6391, 0.7892], ["Zr", 0.8718, 0.0245, 0.6533], ["O", 0.246, 0.4896, 0.9377], ["Zr", 0.9085, 0.6118, 0.6298], ["O", 0.8269, 0.6329, 0.6991], ["O", 0.5041, 0.204, 0.5059], ["Zr", 0.4737, 0.3085, 0.5574], ["O", 0.9695, 0.9836, 0.8855], ["Zr", 0.6807, 0.7878, 0.8175], ["O", 0.997, 0.3, 0.7489], ["O", 0.9341, 0.2121, 0.8746], ["Zr", 0.0478, 0.3264, 0.6737], ["Zr", 0.1323, 0.6401, 0.9128], ["O", 0.6585, 0.6193, 0.4837], ["O", 0.0479, 0.7101, 0.6576], ["Zr", 0.3729, 0.8755, 0.6674], ["O", 0.6625, 0.3655, 0.7032], ["Zr", 0.5159, 0.2855, 0.7331], ["O", 0.3117, 0.7535, 0.5152], ["Zr", 0.2062, 0.4302, 0.584], ["O", 0.6424, 0.224, 0.5861], ["Hf", 0.3596, 0.3691, 0.9001], ["O", 0.1829, 0.2855, 0.6229], ["O", 0.3841, 0.8672, 0.9775], ["Zr", 0.6547, 0.5842, 0.5642], ["Zr", 0.7274, 0.3342, 0.6348], ["O", 0.4781, 0.7157, 0.6504], ["Zr", 0.632, 0.6056, 0.9055], ["O", 0.4329, 0.1535, 0.7788], ["O", 0.9678, 0.6996, 0.5773], ["O", 0.5571, 0.695, 0.9591], ["O", 0.2767, 0.7423, 0.9023], ["O", 0.5721, 0.9186, 0.6873], ["O", 0.244, 0.2157, 0.8884], ["Zr", 0.0783, 0.1263, 0.75], ["O", 0.3427, 0.7271, 0.8101], ["O", 0.7658, 0.4636, 0.8667], ["Zr", 0.1584, 0.3883, 0.7768], ["O", 0.5594, 0.1394, 0.9654], ["O", 0.097, 0.4652, 0.7129], ["Zr", 0.5342, 0.0088, 0.7483], ["O", 0.8057, 0.4696, 0.5904], ["O", 0.0462, 0.6925, 0.8576], ["O", 0.1323, 0.9121, 0.5363], ["O", 0.6839, 0.0852, 0.4886], ["O", 0.6911, 0.7638, 0.7461], ["O", 0.2924, 0.5168, 0.756], ["Zr", 0.8005, 0.1058, 0.549], ["Hf", 0.8995, 0.7776, 0.7452], ["Zr", 0.65, 0.7435, 0.6783], ["O", 0.591, 0.4616, 0.614], ["O", 0.4163, 0.3331, 0.9638], ["O", 0.2554, 0.5491, 0.6447], ["O", 0.5472, 0.7474, 0.8708], ["Zr", 0.704, 0.5438, 0.7504], ["O", 0.5542, 0.457, 0.5216], ["Zr", 0.6396, 0.3401, 0.8424], ["O", 0.8443, 0.8812, 0.7988], ["Zr", 0.5758, 0.0817, 0.6298], ["O", 0.4861, 0.9642, 0.5193], ["O", 0.9315, 0.0208, 0.5179], ["O", 0.4133, 0.3646, 0.6845], ["Zr", 0.8548, 0.8635, 0.9151], ["O", 0.7822, 0.7103, 0.882], ["O", 0.7274, 0.9443, 0.8689], ["O", 0.7312, 0.5111, 0.9513], ["O", 0.4547, 0.0144, 0.8813], ["Zr", 0.0925, 0.8253, 0.5933], ["O", 0.8982, 0.4993, 0.504], ["O", 0.8685, 0.3594, 0.9886], ["Zr", 0.3905, 0.8377, 0.8657], ["O", 0.9835, 0.4919, 0.9058], ["O", 0.5771, 0.5826, 0.7037], ["O", 0.2891, 0.7506, 0.7107], ["Hf", 0.3449, 0.1271, 0.8361], ["O", 0.6944, 0.1586, 0.8393], ["O", 0.1185, 0.6347, 0.9868], ["Zr", 0.8627, 0.3524, 0.9147], ["O", 0.3648, 0.9416, 0.7371], ["O", 0.8822, 0.225, 0.5943], ["O", 0.6528, 0.1561, 0.7495], ["O", 0.0408, 0.4658, 0.8127], ["O", 0.4784, 0.1336, 0.689], ["O", 0.9981, 0.9603, 0.6153], ["Zr", 0.3091, 0.1852, 0.6601], ["O", 0.8703, 0.366, 0.6772]]}, "definitions": "The barrier for holes is the channel's valence edge less the insulator's, and that for electrons is the insulator's conduction edge less the channel's. By our own rule, the glass's valence edge passes over one filled level for every 20 anions, which in oxides usually puts it 0.2 to 0.7 eV under the highest, and with nitrogen can put it further. Its conduction edge passes over up to as many empty levels that are spread over fewer than ten atoms.", "run_times": ["r²SCAN and HSE06 on the channel's crystal in our DFT code (8 atoms): 40 s on 16 vCPUs (AMD EPYC).", "melt, quench and vibrations of the glass with PET-MAD, 6 runs (99 atoms): 2,124 to 2,845 s each on 4 vCPUs (AMD EPYC).", "r²SCAN relaxation of the glass in our DFT code, 6 runs (99 atoms): 138 to 307 s each on 16 vCPUs (AMD EPYC).", "levels of the glass in our DFT code, once with HSE06 and twice with dielectric-dependent PBE0, 6 runs (99 atoms): 221 to 571 s each on 16 vCPUs (AMD EPYC, Intel Xeon).", "melt and quench of the insulator on the channel with PET-MAD, 10 runs (221 atoms): 584 to 1,356 s each on 16 vCPUs (AMD EPYC, Intel Xeon).", "r²SCAN relaxation of the stack in our DFT code, 10 runs (221 atoms): 217 to 751 s each on 16 vCPUs (AMD EPYC, Intel Xeon)."]}